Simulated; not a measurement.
{"formula": "CuOsF6", "space_group": "R-3", "property": "relaxed structure and formation energy", "method": {"name": "r²SCAN", "program": "dft", "known_error": "On oxides and halides in our tests, it missed measured formation enthalpies by 0.07 eV per atom and volumes by 1% on average. Its competing phases and elements may have used any of our builds. Put on one zero, their energies agreed within 0.13 meV per atom in nine of ten, but about one magnetic run in fifty ended in another state."}, "notes": ["A learned potential took the relaxation's first steps, and DFT finished it. No distortion of lower symmetry was looked for, except any that an order of spins or orbitals brings, so the crystal may be unstable against one.", "The values with spin–orbit coupling rest on a further run, with no atom moved and the spins started along c. All the others leave it out.", "The hull is built from a list of measured and predicted phases of these elements, in the same method. Most of those were relaxed by a learned potential and then loosely by DFT, which in a few left the potential's cell as it was.", "In our tests the cohesive energies of 22 transition metals missed by 0.4 eV per atom on average, and a compound carries its elements' errors in proportion.", "The formation energy is relative to fcc Cu, hcp Os and F₂ molecules.", "Our list of phases has no other structure of this formula, so none was compared.", "The magnetic orders were compared without spin–orbit coupling, which is strong on Os, and can change which is lowest.", "r²SCAN can choose the wrong magnetic order, or give one to a crystal that really has none."], "caution": "Some of these results are doubtful; see the notes after them.", "values": {"formation_energy_eV_per_atom": -1.871, "energy_above_hull_meV_per_atom": 9, "cohesive_energy_eV_per_atom": 4.03, "band_gap_eV": 0.09, "gap_is_direct": true, "least_direct_gap_eV": 0.09, "density_g_per_cm3": 6.01, "volume_Å3_per_atom": 12.69, "magnetic_order": "ferromagnetic", "kind_of_order_is_decided_in_this_method": true, "net_moment_μB_per_formula_unit": 3.0, "formation_energy_with_spin_orbit_eV_per_atom": -1.879, "band_gap_with_spin_orbit_eV": 0.0, "dimensions_of_bonding": 3, "is_polar": false, "nearest_neighbours_Å": {"Os–F": 1.92, "Cu–F": 2.07}, "neighbours": {"Cu": "6 F at 2.07 Å [CuF₆ octahedron]", "Os": "6 F at 1.92 Å [OsF₆ octahedron]", "F": "1 Os at 1.92 Å and 1 Cu at 2.07 Å (Os–F–Cu 137°)"}, "shortest_distances_of_other_pairs_Å": {"Cu–Os": 3.72}, "lowest_mixture_of_other_formulas": [{"formula": "CuOs2F12", "space_group": "P-1", "share_of_atoms": 0.75, "formation_energy_eV_per_atom": -1.958, "structure_is_by_analogy": true}, {"formula": "CuF2", "space_group": "P2_1/c", "share_of_atoms": 0.225, "formation_energy_eV_per_atom": -1.833, "structure_is_from": "the Materials Project"}, {"formula": "Os", "share_of_atoms": 0.025}], "energy_above_that_mixture_meV_per_atom": 9}, "structure": {"cell": {"a": 5.016, "c": 13.978}, "sites": [["Cu", "3a", 0, 0, 0], ["Os", "3b", 0, 0, 0.5], ["F", "18f", 0.0161, 0.3635, 0.247]], "relaxed_in": "r²SCAN", "before_relaxation": {"source": "a calculated one, made by putting other elements into a structure from the Materials Project or the Crystallography Open Database and relaxing it with the learned potential PET-OMat", "space_group": "R-3", "cell": {"a": 5.198, "c": 14.188}, "sites": [["Cu", "3a", 0, 0, 0], ["Os", "3b", 0, 0, 0.5], ["F", "18f", 0.0164, 0.3769, 0.2465]]}}, "notes_on_the_results": {"notes": ["Through its 6 F, Cu shares corners with 6 Os. Through its 6 F, Os shares corners with 6 Cu.", "The relaxed crystal is itself among the listed phases, one from Alexandria.", "The Cu and Os ions lie on a symmetry axis and, by a rough count from the net moment, may have their d level partly filled, and no run started from a Jahn–Teller distortion that alternates from ion to ion. So r²SCAN could have missed a gap that needs such a distortion, or an order of the orbitals or charges.", "The band gap is direct, at the zone-boundary point k = (0.5, 0, 0.5). Both edges of the gap belong to the minority spin. Here k is in the reciprocal axes of the conventional cell.", "With spin–orbit coupling any gap is at most 0.02 eV.", "Without a U, the gap in r²SCAN of a compound with moments on an open d shell can be several times too narrow."]}, "run_times": {"relaxation_and_ground_state": ["The learned potential PET-MAD, first guess at the structure, which DFT may not use (8 atoms): 12 s on 4 vCPUs (Intel Xeon).", "r²SCAN single point, 7 runs (8 atoms): from 5 s (100 k-points, spin-polarised) to 16 s (8×8×8 k-mesh, spin-polarised) on 4 vCPUs, summing to 73 s.", "r²SCAN single point, 14 runs (spin-polarised): from 9 s (8 atoms, 1,024 k-points) to 73 s (32 atoms, 256 k-points) on 16 vCPUs, summing to 5.8 min.", "r²SCAN relaxation, 6 runs (spin-polarised): from 9 s (8 atoms, 200 k-points, 7 steps) to 2.0 min (32 atoms, 100 k-points, 14 steps) on 16 vCPUs (AMD EPYC), summing to 4.4 min.", "r²SCAN single point (8 atoms, 320 k-points, spin-polarised, light settings): 25 s on 4 vCPUs (Intel Xeon).", "r²SCAN single point with band energies, 3 runs (8 atoms, 1,024 k-points, spin-polarised): from 10 s (bands at 88 k-points) to 13 s (bands at 391 k-points) on 16 vCPUs (AMD EPYC), summing to 35 s.", "r²SCAN single point with band energies (8 atoms, 320 k-points, bands at 15 k-points, spin-polarised): 15 s on 4 vCPUs (AMD EPYC).", "r²SCAN+SOC single point with band energies (8 atoms, 320 k-points, bands at 15 k-points): 10 s on 16 vCPUs (AMD EPYC).", "Together these used 3.0 vCPU-hours."]}}